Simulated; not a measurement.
{"formula": "ZnBe2Se3", "space_group": "Cc", "property": "point defect", "of": {"defect": "Li on Zn's site"}, "method": {"name": "DD-RSH-CAM supercell at one k-point, with the atoms held where r²SCAN left them after a search in PBEsol, and corrected for its size", "program": "VASP 6.6.1, with our DFT code for the band gap and the permittivities, and pydefect 0.10.1 for the correction", "known_error": "Four deep acceptors' levels were 0.4 to 1.2 eV deeper than measured."}, "notes": ["Charges from +1 to −1 were calculated, in a supercell of 48 atoms whose images lie 9.9 Å apart. There, at one mean-value k-point, away from Γ, VASP relaxed eight defect structures with PBEsol, and then, with r²SCAN, the best at each charge that the defect held. A relaxation stops, often at its first step in the second functional, once it is predicted to gain under 4 meV more in the first or 8 meV in the second, and that gain is counted. One that runs out of steps may have up to 50 meV left. The size correction (after Kumagai and Oba) uses a static permittivity of 8.2 to 8.3 by axis.", "Only the nearest neighbours are listed, so longer bonds may be left out.", "A shallow level's depth isn't the hybrid's own, since the model takes its mass and permittivity from the study in r²SCAN.", "The remaining notes are on the crystal's structure and ground state.", "The gap in r²SCAN is typically 20 to 30% too narrow, by our tests."], "caution": "Some of these results are doubtful; see the notes after them.", "values": {"host_band_gap_eV": 3.98, "stable_charges": [0, -1], "transition_levels": [{"charges": "0/-1", "above_valence_band_eV": 0.1, "below_conduction_band_eV": 3.88, "kind": "shallow acceptor"}]}, "structure": {"cell": {"a": 6.517, "b": 11.322, "c": 6.505, "beta": 109.1}, "sites": [["Zn", "4a", 0, 0.0863, 0], ["Be", "4a", -0.0002, 0.4167, 0.0014], ["Be", "4a", 0.002, 0.2543, 0.502], ["Se", "4a", 0.1047, 0.4183, 0.3682], ["Se", "4a", 0.1349, 0.2621, 0.8701], ["Se", "4a", 0.1394, 0.0951, 0.3934]], "relaxed_in": "r²SCAN", "starting_structure": "a calculated one from the Alexandria database"}, "ground_state": {"method": "r²SCAN", "program": "our DFT code", "energy_above_hull_meV_per_atom": 14, "magnetic_order": "none"}, "notes_on_the_results": {"notes": ["VASP then ran DD-RSH-CAM on two of the defect's structures and on the perfect cell, with the atoms held. Those are the states that were stable in r²SCAN or might become so, and the hybrid hasn't tested any other charge. The valence-band top is the perfect cell's highest level, moved by r²SCAN's step from its k-point to the true top, and the gap of 4.0 eV is DD-RSH-CAM's by our DFT code. DD-RSH-CAM's share of exact exchange falls from 100% at short range to 17% at long range, which is the inverse of the crystal's electronic permittivity, and is half way between at 0.4 Å.", "As the Fermi level rises through the gap, the defect's charge goes from 0 to −1. (0/−1) is shallow: no deeper state of its hole was found, and a hydrogen-like model with a calculated band mass of 0.51 free-electron masses binds it by roughly 0.1 eV. No positive state was found to be stable in the gap.", "Counting from the valence-band top, the study from r²SCAN's energies, in HSE06's gap of 3.5 eV, has (0/−1) shallow, about 0.1 eV from the valence-band top by a hydrogen-like model.", "At a charge of −1, it has 4 Se at 2.44 Å, where Zn had 4 Se at 2.43 Å.", "In DD-RSH-CAM some of the charge is in a band at a charge of 0, so that state is left out.", "These further numbers aren't settled. A state at a charge of 0 isn't counted, since some of the charge is in a band. If it is counted, then by DD-RSH-CAM's own states, at 0 and −1, (0/−1) lies 0.54 eV above the valence-band top. The energy of so spread a hole depends on the cell. At its one k-point, the perfect crystal's highest filled level lies 0.09 eV below the valence-band top, and the hole gains up to 0.32 eV by exchange with itself."]}, "run_times": {"this_property": ["Our DFT code, r²SCAN DFPT permittivity and Born charges with their ground state (12 atoms, 36 k-points, further k-points of its own for the field's response): 7.1 min on 4 vCPUs (AMD EPYC 7R43).", "Our DFT code, RPA@r²SCAN dielectric matrix at one q-point with its ground state (12 atoms, 3 k-points, 946 empty bands, 150 eV screening cutoff): 17 s on 16 vCPUs (AMD EPYC).", "Our DFT code, DD-RSH-CAM single point (12 atoms, 3×3×3 k-mesh): 67 s on 16 vCPUs (Intel Xeon).", "Our DFT code, DD-RSH-CAM's screened stand-in single point with band energies (12 atoms, 3×3×3 k-mesh, bands at 3 k-points): 43 s on 16 vCPUs (AMD EPYC).", "Our DFT code, r²SCAN single point (12 atoms, 36 k-points): 9 s on 4 vCPUs (Intel Xeon 6975P-C).", "Our DFT code, HSE06 single point with band energies (12 atoms, 3×3×3 k-mesh, bands at 3 k-points): 64 s on 16 vCPUs (Intel Xeon Platinum 8488C).", "Our DFT code, r²SCAN single point with band energies (12 atoms, 100 k-points, bands at 4 k-points): 15 s on 4 vCPUs (AMD EPYC 9R14).", "Our DFT code, r²SCAN DFPT Γ-point phonons, permittivity and Born charges with their ground state (12 atoms, 36 k-points, further k-points of its own for the field's response): 31 s on 16 vCPUs (AMD EPYC).", "pydefect, finite-size charge corrections, 8 runs: 1 to 3 s each on 4 vCPUs (AMD EPYC), summing to 16 s.", "Its runs, timed or not, include those on the perfect crystal, and the semilocal search for the defect's structures."]}}